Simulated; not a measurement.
{"formula": "ZnGa4Sn", "space_group": "C2/m", "property": "optical response and colour of a metal", "method": {"name": "r²SCAN", "program": "dft", "known_error": "In our tests on 21 metals, its reflectance near 633 nm missed the measured one by 4 percentage points in the median, but by 19 to 28 in copper, TiN and AuAl₂, and in an earlier test by 38 in VN."}, "notes": ["The spectrum is that of independent particles, without local fields or spin–orbit coupling. The free electrons' damping isn't calculated, but taken as 0.1 eV. The transitions between bands are smeared by 0.1 eV, and their lifetimes, which would smooth peaks and dips, are left out.", "A reflectance is a flat surface's at normal incidence, and the colour is that of its mirror reflection in daylight. They and ε are means over polarisations. The film is free-standing and has that mean ε, and the sunlight is AM1.5G. The sphere is far smaller than the wavelength, and a value for a range is a mean over photon energy.", "The lowest plasmon is taken as the first energy at which ε₁ rises through zero with an ε₂ under 2, or under 5 if that zero is sharp. The strongest peak of energy loss can lie far higher. Over 8 eV ε₁ often grazes zero, so the plasmon can be many eV wide, and another zero could have counted. Its energy hasn't been tested against measurement.", "The remaining notes are on the crystal's structure and ground state.", "r²SCAN puts grey tin, the reference for Sn, about 0.1 eV per atom too far below white tin, the metal (against the real difference in Mehl et al., arXiv:2010.07168). So a metal's formation energy can be about 0.1 eV too high for each Sn atom, as our fit to measured intermetallics also finds, with a wide scatter. That changes its energy above the hull only where elemental Sn is a competing phase."], "values": {"unscreened_plasma_energy_of_free_electrons_eV": 6.37, "least_unscreened_plasma_energy_over_polarisations_eV": 5.51, "polarisation_of_plasmon_and_onset": "in the direction in which the crystal conducts best", "lowest_plasmon_eV": 13.33, "interband_onset_eV": null, "reflectance_percent": {"450 nm": 83, "550 nm": 82, "633 nm": 82, "650 nm": 82}, "permittivity_at_633_nm": {"ε1": -37, "ε2": 32}, "interband_ε2": {"0.5 eV": 232, "0.75 eV": 147, "1 eV": 100, "1.25 eV": 69, "1.5 eV": 51, "2 eV": 30, "3 eV": 11, "5 eV": 2.3}, "plasmonic_quality_−ε1/ε2_at_633_nm": 1.2, "colour_CIELAB": {"L*": 93, "a*": 0, "b*": -1, "C*": 1}, "sunlight_absorbed_by_an_opaque_piece_percent": 16, "daylight_through_a_10_nm_film_percent": 10, "width_of_hyperbolic_range_eV": 0.0, "absorption_of_a_small_sphere_in_water_um2_per_um3": {"400 to 700 nm": 5.0, "700 to 1350 nm": 1.4}, "mean_interband_ε2_from_800_to_2500_nm": 110}, "structure": {"cell": {"a": 14.446, "b": 5.83, "c": 6.119, "beta": 111.55}, "sites": [["Zn", "4i", 0.0515, 0, 0.7334], ["Ga", "4g", 0, 0.2815, 0], ["Ga", "4i", 0.1814, 0, 0.1998], ["Ga", "8j", 0.1138, 0.28, 0.4757], ["Sn", "4i", 0.2662, 0, 0.8401]], "relaxed_in": "r²SCAN", "starting_structure": "a calculated one from the Alexandria database"}, "ground_state": {"method": "r²SCAN", "program": "dft", "energy_above_hull_meV_per_atom": 147, "magnetic_order": "none"}, "notes_on_the_results": {"notes": ["The free electrons' plasma energy is 6.37 eV (6.8 along b, 6.7 at 5° from a and 5.5 nearly perpendicular to the ab plane). The plasmon is given for light polarised in the direction in which the crystal conducts best. With the transitions between bands, the lowest plasmon lies at 13.33 eV, where that polarisation's ε₁ rises through zero and ε₂, with the free electrons' part, is 0.18.", "For light polarised in the direction in which the crystal conducts best, the ε₂ of the transitions between bands is already over 1 at 0.3 eV, the lowest energy that is looked at, so no onset is given. A clear window, in which it stays under 1 just above the plasmon, is looked for only where the plasmon lies under 5 eV.", "At 633 nm, depending on the polarisation, the reflectance runs from 78 to 84%, a contrast of 6 points.", "The absorption of a small sphere of it in water has no strong, clear peak between 0.5 and 5 eV, but rises to 50 μm² per μm³ by 5 eV. The sphere's plasmon needs ε₁ near −3.5 and a small ε₂."]}, "run_times": {"this_property": ["r²SCAN single point with independent-particle optics (12 atoms, 240 k-points, 120-point k-mesh for the optics, 150 bands, k·p interpolation between the k-points): 40 s on 16 vCPUs (AMD EPYC)."]}}